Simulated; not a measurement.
{"formula": "Ca2NiGa2", "space_group": "C2/m", "property": "plasma frequency and Fermi velocity", "method": {"name": "r²SCAN", "program": "The DFT code and BoltzTraP2 26.3.1", "known_error": "In our tests on 28 metals, its plasma frequencies missed the measured ones by 13% in the median and were mostly too high, most of all in the magnets Fe and FeSn, at 1.7 and 2.6 times the measured."}, "notes": ["BoltzTraP2 interpolated the bands from 1990 irreducible k-points. The sums over the Fermi surface are at 300 K, without spin–orbit coupling. The plasma frequency is Drude's, unscreened. All electrons are taken to have one mean free path λ, which isn't calculated. Correlations that make electrons heavier are left out."], "structure": {"cell": {"a": 10.844, "b": 4.24, "c": 10.648, "beta": 117.33}, "sites": [["Ca", "4i", 0.0069, 0, 0.1649], ["Ca", "4i", 0.193, 0, 0.6136], ["Ni", "4i", 0.2891, 0, 0.1561], ["Ga", "4i", 0.3133, 0, 0.9377], ["Ga", "4i", 0.4954, 0, 0.6235]], "relaxed_in": "r²SCAN", "starting_structure": "a calculated one from the Alexandria database"}, "values": {"plasma_frequency_eV": 3.3, "rms_fermi_velocity_1e5_m_per_s": 3.95, "resistivity_times_mean_free_path_1e-16_ohm_m2": 19.5, "lowest_plasma_frequency_eV": 1.95, "highest_plasma_frequency_eV": 4.48, "resistivity_times_mean_free_path_along_best_axis_1e-16_ohm_m2": 11.1, "resistivity_times_mean_free_path_along_worst_axis_1e-16_ohm_m2": 44.7}, "ground_state": {"method": "r²SCAN", "program": "dft", "energy_above_hull_meV_per_atom": 42, "magnetic_order": "none"}, "notes_on_the_results": {"notes": ["The plasma frequency is 4.48 eV along b, 2.97 at 8° from the normal to the ab plane and 1.95 at 8° from a, with a root mean square of 3.30. On their own k-mesh, these sums have 0.58 states per eV and atom at the Fermi level.", "The resistivity times λ is 11.1 × 10⁻¹⁶ Ω m² along b, 24.3 at 13° from the normal to the ab plane and 44.7 at 13° from a, with a harmonic mean of 19.5."]}, "run_times": {"this_property": ["r²SCAN single point with band energies, 8 runs (10 atoms, 240 k-points): from 12 s (bands at 128 k-points) to 31 s (bands at 995 k-points) on 16 vCPUs (AMD EPYC), summing to 3.1 min.", "BoltzTraP2, band interpolation and Boltzmann transport, 4 runs (10 atoms, 8 bands): from 3 s (128 irreducible k-points) to 19 s (1,990 irreducible k-points) on 4 vCPUs (AMD EPYC), summing to 31 s.", "Together these used 51 vCPU-minutes."]}}